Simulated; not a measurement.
{"formula": "RbK2NaBr4", "space_group": "Cmcm", "property": "spin–orbit splittings at the band edges", "method": {"name": "r²SCAN with spin–orbit coupling", "program": "dft", "known_error": "In our tests on 11 semiconductors with no atom heavier than tellurium, r²SCAN's split-off energies were typically 5% under the measured ones (in Carrier and Wei, arXiv:cond-mat/0403409), while its gaps are usually too narrow, and its spin splittings have had only one test against measurement (Sakano et al., arXiv:1205.3005)."}, "notes": ["The bands, and so the gap, were made self-consistent with spin–orbit coupling, with no atom moved.", "The crystal has an inversion, which with time reversal keeps every level twofold, so no band's spins are split.", "The remaining notes are on the crystal's structure and ground state.", "The gap of a halide in r²SCAN+rVV10 is typically 25 to 35% too narrow, by our tests."], "structure": {"cell": {"a": 4.681, "b": 15.513, "c": 15.697}, "sites": [["Rb", "4c", 0, 0.1257, 0.25], ["K", "8f", 0, 0.37, 0.0492], ["Na", "4c", 0, 0.8615, 0.25], ["Br", "4a", 0, 0, 0], ["Br", "4c", 0, 0.458, 0.25], ["Br", "8f", 0, 0.2617, 0.6231]], "relaxed_in": "r²SCAN+rVV10", "starting_structure": "a calculated one from the Alexandria database"}, "values": {"r²SCAN_gap_without_the_coupling_eV": 4.72, "r²SCAN_gap_with_the_coupling_eV": 4.6, "valence_top_at": "Γ", "conduction_bottom_at": "Γ", "valence_spin_splitting_meV": 0, "valence_spin_splitting_coefficient_α_eV_Å": 0, "conduction_spin_splitting_meV": 0, "conduction_spin_splitting_coefficient_α_eV_Å": 0}, "ground_state": {"method": "r²SCAN+rVV10", "program": "dft", "energy_above_hull_meV_per_atom": 56, "magnetic_order": "none"}, "notes_on_the_results": {"notes": ["Without the coupling, neither edge is a threefold level that lies clear of the other bands, so no split-off energy is given."]}, "run_times": {"this_property": ["r²SCAN single point, 2 runs (16 atoms): 15 s (20 k-points) and 21 s (80 k-points) on 4 vCPUs (Intel Xeon).", "r²SCAN single point with band energies (16 atoms, 20 k-points, bands at 28 k-points): 7 s on 16 vCPUs (Intel Xeon).", "r²SCAN single point with band energies (16 atoms, 20 k-points, bands at 4 k-points): 9 s on 4 vCPUs (Intel Xeon).", "r²SCAN+SOC single point with band energies (16 atoms, 20 k-points, with a search for the band edges over many further k-points): 23 s on 16 vCPUs (Intel Xeon).", "Together these used 11 vCPU-minutes."]}}